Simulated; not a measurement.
{"title": "First ligand exchange, on β-Si₃N₄(0001) with 6.0 NH₂ and 6.0 NH per nm²: Hf(NMe₂)₄ binds at N–H and loses NMe₂ as HNMe₂", "sort": "first ligand exchange", "process": "Steps of this sort occur in a precursor's half-cycle of atomic layer deposition. These molecules and this surface are one of many combinations that were calculated for comparison, and need not be a working process.", "equation": "N–H* + Hf(NMe₂)₄ → N–Hf(NMe₂)₃* + HNMe₂", "notation": "A star marks what is bound to the surface. NMe₂ is dimethylamido.", "surface": "β-Si₃N₄(0001) with 6.0 NH₂ and 6.0 NH per nm²", "molecules": ["Hf(NMe₂)₄, tetrakis(dimethylamido)hafnium (TDMAH)", "HNMe₂, dimethylamine"], "series": [{"series": "on several surfaces: Hf(NMe₂)₄ binds at X–H and loses NMe₂ as HNMe₂", "what_changes": "the surface", "here": "β-Si₃N₄(0001) with 6.0 NH₂ and 6.0 NH per nm²"}, {"series": "on β-Si₃N₄(0001) with 6.0 NH₂ and 6.0 NH per nm²: M(NMe₂)₄ binds at N–H and loses NMe₂ as HNMe₂", "what_changes": "the central atom M", "here": "Hf"}, {"series": "on β-Si₃N₄(0001) with 6.0 NH₂ and 6.0 NH per nm²: HfL₄ binds at N–H and loses L as HL", "what_changes": "the ligand L", "here": "NMe₂"}, {"series": "on β-Si₃N₄(0001) with 6.0 NH₂ and 6.0 NH per nm²: a precursor of Hf binds at N–H and loses NMe₂ as HNMe₂", "what_changes": "the rest of the precursor", "here": "Hf(NMe₂)₄"}, {"series": "on β-Si₃N₄(0001) with 6.0 NH₂ and 6.0 NH per nm²: Hf(NMe₂)₄ loses one NMe₂ after another, the first as it arrives from the gas", "what_changes": "the number of ligands already lost", "here": 0}], "method": {"slab": "The slab was cut from the bulk crystal, with five atomic planes. Its lowest layers are held at the bulk's places, and their cut bonds are capped with H. Its top was annealed with the learned potential PET-MAD-S 1.6, and r²SCAN+rVV10 then chose among several forms. The cell has r²SCAN+rVV10's own lattice constants. The crystal's own narrow channels run straight through the slab, to its held back. For this record DFT relaxed all but the 60 held atoms of the slab's 159 (Si₄₅N₆₉H₄₅), in a periodic cell of 13.16 by 13.16 Å at 120° (1.50 nm²) that is 27.5 Å high.", "dft": "Plane-wave PAW DFT in our DFT code, with a cutoff of 510 eV (around which the plane waves fade out), the Γ point alone, Gaussian smearing of 0.01 eV and a dipole correction. Each gas is one molecule in a box, at the same cutoff. Structures were converged on r²SCAN+rVV10's own forces, to 0.03 eV/Å unless a doubt says otherwise, by our optimiser, in which a learned potential only chooses the next point. Each energy is then a single point with a search for lower electronic states, magnetic ones included. The values in HSE06-D3(BJ), rev-vdW-DF2, RPBE and ωB97M-V are such single points on r²SCAN+rVV10's structures, and not those methods' own minima or saddles. RPBE has no dispersion term, so can put a state that dispersion binds, as it does a large adsorbed molecule, far too high.", "search": "Paths were searched with the potential PET-MAD (PET-MAD-S 1.6, learned from r²SCAN without spin), with D3(BJ) added. From 18 choices of reacting atoms it relaxed 224 poses with the bonds half made, tried to climb from 32 of them to saddles, and drove the bonds from 20 other starts, and found 40 paths, repeats included. The choices were of these sorts: at an NH₂ bonded to one Si, with that group's own hydrogen; at an NH bonded to two Si, with that group's own hydrogen; at an NH₂ bonded to one Si, with the proton of a neighbour, an NH bonded to two Si; at an NH bonded to two Si, with the proton of a neighbour, an NH₂ bonded to one Si; at an NH bonded to two Si, with that group's own hydrogen, from a start that also touches an NH₂ bonded to one Si; at an NH₂ bonded to one Si, with that group's own hydrogen, from a start that also touches an NH bonded to two Si; at an NH₂ bonded to one Si, with that group's own hydrogen, from a start that also touches an NH₂ bonded to one Si. A second learned potential made 192 further searches for saddles and relaxed 200 poses of the adsorbed gas. The path that is given began as the second potential's proposal. 10 of the lowest paths were then tried in DFT. The record gives one that runs downhill from the gas if there is one, and otherwise the lowest, preferring those without side reactions. Each saddle has a negative curvature in DFT, and was followed down on both sides. A lower path, or another reaction altogether, may exist. Any barrier between the gas and the path's start wasn't searched for in DFT.", "zero_point_terms": "They are harmonic, from the vibrations of 15 atoms at and around the reacting bonds, with all the others held. Each is for r²SCAN+rVV10's own states, and needn't suit a method whose value is between others. None is given for a value whose free molecule isn't wholly among those atoms.", "warnings": "The optimiser's points go through the program's interface for dynamics, which can warn of a trajectory's energy whenever the search jumps to an unrelated structure. A real change of electronic state at a given structure shows against its single point, and is then listed as a doubt."}, "known_errors": ["This sort of step missed our check against measurements. Against 4 measured apparent activation energies, of silanes with silica's OH and of water with Al–CH₃, with zero-point terms added, r²SCAN+rVV10 was off by 0.27 eV on average (31% of their mean size), and too low in 2. On the same structures the error was 0.26 eV (30%) in HSE06-D3(BJ), 0.28 eV (33%) in rev-vdW-DF2, 0.48 eV (56%) in RPBE. Of 5 differences over 0.3 eV between those cases, r²SCAN+rVV10 had the right sign in 3, and was off by 0.45 eV (55%) on average. One reference was measured in supercritical CO₂, and one is our slope through two measured rates. No barrier of a metal precursor, or on a nitride, was checked. As a rough test of energies, one molecule's ligand exchanges in r²SCAN+rVV10 released this share of a whole cycle's measured heat, which includes the film's condensation: 72% for Al₂O₃.", "In 97 random steps of this kind, searched with one potential, a second search with twice the tries found a path more than 0.1 eV lower, or one with no barrier, in 16, where barriers averaged 0.9 eV. Three slower ones hadn't ended, and neither search can find a mechanism that wasn't among its routes.", "On our structures, mostly of non-metals, VASP's single points repeated 133 of r²SCAN+rVV10's barriers to 0.008 eV on average (1% of their mean size), and 159 reaction energies to 0.012 eV (1%). A finer k-mesh moved such values by under 0.01 eV on average (under 1%), and by 0.17 eV at most.", "Energies are electronic ones, extrapolated to no smearing, with no zero-point, thermal or entropy terms and no spin–orbit coupling. They hold for this slab and coverage, and the slab's size wasn't varied for this case."], "reacting_bonds": {"site_and_mechanism": "at an NH₂ bonded to one Si, with that group's own hydrogen, from a start that also touches an NH₂ bonded to one Si (as the search began, since a pair that it drew together doesn't meet on the path)", "bonds_to_form": ["H147–N171", "Hf160–N143"], "bonds_to_break": ["N143–H147"], "pairs_that_the_search_drew_together": ["Hf160–N134"], "bonds_free_to_break_or_stay": ["Hf160–N171"]}, "outcome": "One saddle was found on the path.", "values": [{"quantity": "barrier", "definition": "The energy of the saddle less that of the adsorbed complex. The path itself starts 0.17 eV above the latter, and no barrier between those two was calculated.", "eV": {"r²SCAN+rVV10": 0.75, "HSE06-D3(BJ)": 0.75, "rev-vdW-DF2": 0.8, "RPBE": 1.36, "ωB97M-V": 0.85}, "agreement": "The slab's 4 methods with dispersion span 0.10 eV, or 13% of r²SCAN+rVV10's value.", "zero_point_term_to_add_eV": {"r²SCAN+rVV10": -0.11}}, {"quantity": "saddle's energy from the gas", "definition": "The energy of the saddle less that of the reactants apart. It's negative where the saddle lies below the gas's level.", "eV": {"r²SCAN+rVV10": -0.17, "HSE06-D3(BJ)": -0.2, "rev-vdW-DF2": 0.04, "RPBE": 1.95, "ωB97M-V": -0.11}, "agreement": "The slab's 4 methods with dispersion disagree on the sign, and span 0.24 eV, or 141% of r²SCAN+rVV10's value. RPBE, without dispersion, has the opposite sign to r²SCAN+rVV10."}, {"quantity": "reverse barrier", "definition": "The energy of the saddle less that of the path's end.", "eV": {"r²SCAN+rVV10": 0.6, "HSE06-D3(BJ)": 0.59, "rev-vdW-DF2": 0.52, "RPBE": 0.39, "ωB97M-V": 0.79}, "agreement": "The slab's 4 methods with dispersion span 0.27 eV, or 45% of r²SCAN+rVV10's value.", "zero_point_term_to_add_eV": {"r²SCAN+rVV10": -0.15}}, {"quantity": "largest rise", "definition": "Each method's own largest rise from one state to a later one, between the reactants and the products, among the states that it calculated. In r²SCAN+rVV10 it's from the adsorbed complex to the saddle.", "eV": {"r²SCAN+rVV10": 0.75, "HSE06-D3(BJ)": 0.75, "rev-vdW-DF2": 0.8, "RPBE": 1.95, "ωB97M-V": 0.85}, "agreement": "The slab's 4 methods with dispersion span 0.10 eV, or 13% of r²SCAN+rVV10's value.", "zero_point_term_to_add_eV": {"r²SCAN+rVV10": -0.11}}, {"quantity": "adsorption energy", "definition": "The energy of the adsorbed complex less that of the reactants apart. It's negative where the gas binds, before it reacts. Only places near the reacting sites were searched.", "eV": {"r²SCAN+rVV10": -0.92, "HSE06-D3(BJ)": -0.95, "rev-vdW-DF2": -0.75, "RPBE": 0.59, "ωB97M-V": -0.96}, "agreement": "The slab's 4 methods with dispersion agree on the sign, and span 0.21 eV, or 23% of r²SCAN+rVV10's value. RPBE, without dispersion, has the opposite sign to r²SCAN+rVV10."}, {"quantity": "reaction energy", "definition": "The energy of the products apart less that of the reactants apart. It's negative where the step releases energy. The surface after was relaxed from this path's end, and may not be in its lowest form.", "eV": {"r²SCAN+rVV10": -0.65, "HSE06-D3(BJ)": -0.75, "rev-vdW-DF2": -0.46, "RPBE": 0.68, "ωB97M-V": -0.79}, "agreement": "The slab's 4 methods with dispersion agree on the sign, and span 0.33 eV, or 51% of r²SCAN+rVV10's value. RPBE, without dispersion, has the opposite sign to r²SCAN+rVV10."}, {"quantity": "reaction energy before anything leaves", "definition": "The energy of the path's end less that of the reactants apart.", "eV": {"r²SCAN+rVV10": -0.77, "HSE06-D3(BJ)": -0.8, "rev-vdW-DF2": -0.48, "RPBE": 1.56, "ωB97M-V": -0.9}, "agreement": "The slab's 4 methods with dispersion agree on the sign, and span 0.42 eV, or 55% of r²SCAN+rVV10's value. RPBE, without dispersion, has the opposite sign to r²SCAN+rVV10."}, {"quantity": "desorption energy of what leaves", "definition": "The energy of the products apart less that of the path's end. It includes the surface's relaxation afterwards, and no barrier to it was searched for.", "eV": {"r²SCAN+rVV10": 0.12, "HSE06-D3(BJ)": 0.04, "rev-vdW-DF2": 0.02, "RPBE": -0.88, "ωB97M-V": 0.1}, "agreement": "The slab's 4 methods with dispersion agree on the sign, and span 0.10 eV, or 83% of r²SCAN+rVV10's value. RPBE, without dispersion, has the opposite sign to r²SCAN+rVV10."}], "rate_constants": {"about": "log₁₀ of rates in s⁻¹ over one saddle at one site, by harmonic transition-state theory. Each takes its method's energies, and r²SCAN+rVV10's quantum vibrations of the atoms that the zero-point terms cover, with those under 50 cm⁻¹ raised to that. The spread is that of the methods with dispersion. It isn't the whole error, since tunnelling, other paths, anharmonic motion and the other atoms' entropy are left out. None is given where a barrier is too low for the theory, or from a molecule that the method binds by under 3kT. They haven't been checked against measurements, and aren't rates of growth or etching.", "tables": [{"of": "From the adsorbed complex over the saddle. The molecule can desorb instead, so this doesn't rank gases by how readily they react.", "rates": [{"celsius": 100, "log10_per_second": {"r²SCAN+rVV10": 3.9, "HSE06-D3(BJ)": 3.9, "rev-vdW-DF2": 3.3, "RPBE": null, "ωB97M-V": 2.6}, "spread_in_decades": 1.3}, {"celsius": 200, "log10_per_second": {"r²SCAN+rVV10": 5.7, "HSE06-D3(BJ)": 5.8, "rev-vdW-DF2": 5.3, "RPBE": null, "ωB97M-V": 4.7}, "spread_in_decades": 1.1}, {"celsius": 300, "log10_per_second": {"r²SCAN+rVV10": 6.9, "HSE06-D3(BJ)": 7.0, "rev-vdW-DF2": 6.6, "RPBE": null, "ωB97M-V": 6.1}, "spread_in_decades": 0.9}, {"celsius": 400, "log10_per_second": {"r²SCAN+rVV10": 7.8, "HSE06-D3(BJ)": 7.8, "rev-vdW-DF2": 7.5, "RPBE": null, "ωB97M-V": 7.1}, "spread_in_decades": 0.7}]}, {"of": "Backwards from the path's end over the saddle. The molecule can desorb instead, so this doesn't rank gases by how readily they react.", "rates": [{"celsius": 100, "log10_per_second": {"r²SCAN+rVV10": 6.8, "HSE06-D3(BJ)": null, "rev-vdW-DF2": null, "RPBE": null, "ωB97M-V": null}}]}]}, "notes": ["A separate search over sites and conformers found no product of this equation alone that lies more than 0.05 eV below this path's."], "states": {"about": "All of these are r²SCAN+rVV10's, unless a key names another method. An atom's number is its place in the cell, and a bonded neighbour is any atom within about 1.3 times the sum of the covalent radii, which at a saddle can be a mere contact. Energies count from the surface before the step, with any arriving gas far away. An imaginary wavenumber is from DFT's curvature along a direction that the optimiser's model gave, so its size is a lower limit. Stiff vibrations are the harmonic ones above 1300 cm⁻¹, of the atoms around the reacting bonds alone. A slab's gap and edges are those of the whole thin slab at its k-points, surface states and underside included, so they aren't the material's own. Where a molecule has no bound empty level, its LUMO is a state of its box. The dipole is the whole cell's, and is positive where its positive end is on top.", "in_order": [{"state": "the surface before the step", "is": "a minimum", "lengths_Å": {"N143–H147": 1.01}, "stiff_vibrations_per_cm": [1534, 1539, 3523, 3523, 3624, 3625], "bonded_neighbours_Å": {"N134": "H140 1.01, H137 1.01, Si86 1.73", "N143": "H149 1.01, H147 1.01, Si89 1.73", "H147": "N143 1.01"}, "bader_charges_e": {"N134": -1.57, "N143": -1.57, "H147": 0.36}, "gap_eV": {"r²SCAN+rVV10": 3.73, "HSE06-D3(BJ)": 4.21}, "band_edges_from_the_vacuum_eV": {"r²SCAN+rVV10": {"highest_filled": -4.25, "lowest_empty": -0.52}, "HSE06-D3(BJ)": {"highest_filled": -4.84, "lowest_empty": -0.63}}, "dipole_e_Å": 0.76}, {"state": "the arriving gas", "is": "a molecule of HfC₈H₂₄N₄", "lengths_Å": {"Hf160–N171": 2.03}, "bonded_neighbours_Å": {"Hf160": "N189 2.03, N162 2.03, N171 2.03, N180 2.04", "N171": "C170 1.44, C172 1.45, Hf160 2.03"}, "bader_charges_e": {"Hf160": 2.4, "N171": -1.27}, "homo_lumo_gap_eV": {"r²SCAN+rVV10": 4.44, "HSE06-D3(BJ)": 4.79}}, {"state": "the adsorbed complex", "is": "a minimum off the path, the lowest that was found with the gas whole, which may lie at another site", "energy_eV": -0.92, "lengths_Å": {"Hf160–N171": 2.05, "N180–H155": 2.32, "N189–H137": 2.33}, "stiff_vibrations_per_cm": [1537, 1545, 3476, 3489, 3607, 3611], "bonded_neighbours_Å": {"H137": "N134 1.01", "H155": "N152 1.01", "Hf160": "N180 2.03, N162 2.03, N189 2.04, N171 2.05", "N171": "C172 1.45, C170 1.45, Hf160 2.05", "N180": "C181 1.45, C179 1.45, Hf160 2.03", "N189": "C190 1.45, C188 1.45, Hf160 2.04"}, "bader_charges_e": {"H137": 0.39, "H155": 0.39, "Hf160": 2.39, "N171": -1.27, "N180": -1.28, "N189": -1.27, "sum over the atoms from the gas": 0.02}, "gap_eV": {"r²SCAN+rVV10": 3.5, "HSE06-D3(BJ)": 3.96}, "dipole_e_Å": 0.8}, {"state": "the path's start", "is": "a minimum", "energy_eV": -0.75, "lengths_Å": {"H147–N171": 2.23, "Hf160–N143": 2.66, "N143–H147": 1.02, "Hf160–N134": 4.29, "Hf160–N171": 2.09}}, {"state": "the saddle", "is": "a saddle", "energy_eV": -0.17, "lengths_Å": {"H147–N171": 1.28, "Hf160–N143": 2.43, "N143–H147": 1.33, "Hf160–N134": 4.19, "Hf160–N171": 2.23}, "angles_deg": {"N143–H147–N171": 145, "Hf160–N171–H147": 78, "H147–N143–Hf160": 69, "N171–Hf160–N143": 64}, "imaginary_wavenumber_per_cm": 1218, "stiff_vibrations_per_cm": [1534, 1549, 1694, 3419, 3434, 3636], "bonded_neighbours_Å": {"N134": "H140 1.01, H137 1.01, Si86 1.71", "N143": "H149 1.02, H147 1.33, Si89 1.73, Hf160 2.43", "H147": "N171 1.28, N143 1.33, Hf160 2.32", "Hf160": "N180 2.04, N189 2.04, N162 2.07, N171 2.23, N143 2.43, H147 2.32", "N171": "H147 1.28, C170 1.46, C172 1.46, Hf160 2.23"}, "bader_charges_e": {"N134": -1.63, "N143": -1.77, "H147": 0.48, "Hf160": 2.44, "N171": -1.23}, "gap_eV": {"r²SCAN+rVV10": 3.51, "HSE06-D3(BJ)": 4.04}, "dipole_e_Å": 0.59}, {"state": "the path's end", "is": "a minimum", "energy_eV": -0.77, "lengths_Å": {"H147–N171": 1.02, "Hf160–N143": 2.19, "N143–H147": 2.64, "Hf160–N134": 4.15, "Hf160–N171": 2.37}, "stiff_vibrations_per_cm": [1423, 1547, 3420, 3436, 3446, 3642], "bonded_neighbours_Å": {"N134": "H140 1.01, H137 1.02, Si86 1.71", "N143": "H149 1.02, Si89 1.72, Hf160 2.19", "H147": "N171 1.02", "Hf160": "N189 2.05, N180 2.06, N162 2.10, N143 2.19, N171 2.37", "N171": "H147 1.02, C172 1.47, C170 1.47, Hf160 2.37"}, "bader_charges_e": {"N134": -1.64, "N143": -1.83, "H147": 0.39, "Hf160": 2.48, "N171": -1.12}, "gap_eV": {"r²SCAN+rVV10": 3.27, "HSE06-D3(BJ)": 3.81}, "dipole_e_Å": 0.53}, {"state": "the surface after the step", "is": "a minimum", "lengths_Å": {"Hf160–N143": 2.12, "Hf160–N134": 3.85}, "stiff_vibrations_per_cm": [1539, 3409, 3548, 3600], "bonded_neighbours_Å": {"N134": "H140 1.01, H137 1.02, Si86 1.71", "N143": "H149 1.01, Si89 1.70, Hf160 2.12", "Hf160": "N162 2.06, N180 2.06, N189 2.11, N143 2.12, N152 2.62"}, "bader_charges_e": {"N134": -1.62, "N143": -1.81, "Hf160": 2.48}, "gap_eV": {"r²SCAN+rVV10": 3.32, "HSE06-D3(BJ)": 3.88}, "band_edges_from_the_vacuum_eV": {"r²SCAN+rVV10": {"highest_filled": -4.3, "lowest_empty": -0.97}, "HSE06-D3(BJ)": {"highest_filled": -4.89, "lowest_empty": -1.02}}, "dipole_e_Å": 0.28, "other_bonds_since_the_reactants": "N152–Hf160 formed"}, {"state": "the leaving gas", "is": "a molecule of C₂H₇N", "lengths_Å": {"H147–N171": 1.01}, "stiff_vibrations_per_cm": [1477, 3516], "bonded_neighbours_Å": {"H147": "N171 1.01", "N171": "H147 1.01, C170 1.45, C172 1.45"}, "bader_charges_e": {"H147": 0.34, "N171": -1.03}, "homo_lumo_gap_eV": {"r²SCAN+rVV10": 5.15, "HSE06-D3(BJ)": 5.61}}]}, "structures": {"about": "Positions in Å of the reacting groups and the atoms that hold them, with the vacuum along +z. The slab is periodic in its plane, so two bonded atoms may be printed a cell apart. The minima and saddles are r²SCAN+rVV10's.", "the path's start": "Si86 1.53 9.80 13.01; Si89 3.88 11.58 13.03; N134 2.13 9.00 14.40; H137 2.23 9.59 15.22; H140 1.82 8.06 14.62; N143 4.40 12.28 14.57; H147 3.92 13.16 14.74; H149 5.39 12.52 14.46; Hf160 3.88 11.81 17.13; C161 2.79 11.61 20.15; N162 3.77 12.00 19.17; C163 4.80 12.82 19.78; H164 3.24 11.05 20.99; H165 2.27 12.48 20.59; H166 2.03 10.97 19.70; H167 4.39 13.74 20.22; H168 5.55 13.11 19.04; H169 5.33 12.29 20.59; C170 4.53 14.81 16.45; N171 3.51 13.85 16.82; C172 2.48 14.48 17.62; H173 4.94 15.33 17.34; H174 5.37 14.33 15.95; H175 4.15 15.58 15.77; H176 1.74 13.76 17.96; H177 1.94 15.26 17.05; H178 2.89 14.97 18.52; C179 6.96 11.57 16.70; N180 5.76 10.97 17.20; C181 6.08 9.97 18.20; H182 6.74 12.36 15.97; H183 7.61 10.84 16.19; H184 7.57 12.03 17.50; H185 5.18 9.60 18.69; H186 6.60 9.10 17.75; H187 6.74 10.37 18.98; C188 2.58 9.10 17.52; N189 2.32 10.47 17.10; C190 0.92 10.79 17.23; H191 3.60 8.80 17.28; H192 2.42 8.97 18.60; H193 1.91 8.39 17.01; H194 0.75 11.87 17.16; H195 0.31 10.31 16.44; H196 0.51 10.46 18.20", "the saddle": "Si86 1.54 9.79 13.02; Si89 3.90 11.60 13.10; N134 2.10 8.96 14.40; H137 2.28 9.52 15.23; H140 1.82 8.02 14.58; N143 4.36 12.32 14.60; H147 3.75 13.31 15.25; H149 5.33 12.63 14.48; Hf160 3.99 11.72 16.92; C161 2.89 12.17 19.85; N162 4.00 12.22 18.93; C163 5.16 12.79 19.59; H164 3.12 11.56 20.74; H165 2.62 13.17 20.23; H166 2.00 11.75 19.38; H167 4.97 13.81 19.95; H168 6.02 12.82 18.92; H169 5.45 12.20 20.48; C170 4.68 14.71 16.69; N171 3.55 13.84 16.40; C172 2.30 14.38 16.92; H173 4.80 14.86 17.77; H174 5.60 14.27 16.29; H175 4.55 15.69 16.21; H176 1.45 13.92 16.42; H177 2.24 15.46 16.75; H178 2.22 14.22 18.01; C179 7.04 11.43 16.57; N180 5.83 10.86 17.09; C181 6.12 9.91 18.14; H182 6.83 12.14 15.77; H183 7.72 10.67 16.15; H184 7.62 11.97 17.35; H185 5.20 9.60 18.66; H186 6.61 9.01 17.75; H187 6.79 10.34 18.90; C188 2.64 9.02 17.56; N189 2.46 10.37 17.07; C190 1.07 10.77 17.14; H191 3.66 8.67 17.37; H192 2.45 8.96 18.64; H193 1.96 8.32 17.06; H194 0.95 11.84 16.94; H195 0.45 10.22 16.41; H196 0.65 10.57 18.14", "the path's end": "Si86 1.54 9.79 13.02; Si89 3.91 11.61 13.12; N134 2.09 8.96 14.40; H137 2.29 9.52 15.23; H140 1.81 8.01 14.59; N143 4.32 12.36 14.60; H147 2.47 14.04 15.45; H149 5.25 12.77 14.49; Hf160 3.84 11.94 16.70; C161 2.94 12.44 19.70; N162 3.94 12.65 18.68; C163 5.09 13.31 19.26; H164 3.30 11.78 20.51; H165 2.62 13.38 20.19; H166 2.04 11.97 19.28; H167 4.85 14.33 19.62; H168 5.90 13.39 18.53; H169 5.48 12.76 20.13; C170 4.02 14.99 16.41; N171 2.86 14.08 16.39; C172 1.81 14.56 17.30; H173 4.44 15.00 17.41; H174 4.77 14.64 15.69; H175 3.73 16.00 16.12; H176 0.94 13.92 17.22; H177 1.51 15.58 17.05; H178 2.20 14.54 18.32; C179 6.92 11.44 16.37; N180 5.69 11.08 17.02; C181 5.97 10.40 18.27; H182 6.73 11.81 15.37; H183 7.61 10.58 16.28; H184 7.47 12.21 16.93; H185 5.06 10.25 18.86; H186 6.42 9.41 18.08; H187 6.68 10.96 18.89; C188 2.78 9.13 17.55; N189 2.48 10.44 17.00; C190 1.07 10.75 17.12; H191 3.82 8.86 17.36; H192 2.60 9.09 18.63; H193 2.16 8.35 17.08; H194 0.88 11.79 16.84; H195 0.46 10.11 16.46; H196 0.71 10.60 18.15"}, "run_times": ["search for the step's paths with the learned potential PET-MAD and D3(BJ) (196 atoms): 8,448 s on 16 vCPUs (AMD EPYC).", "first guesses at the step's saddles with the learned potential PET-MAD and D3(BJ) (196 atoms): 1,481 s on 16 vCPUs (AMD EPYC).", "searches for saddles and their ends with a learned potential, and not DFT, 3 runs (196 atoms): 35 to 278 s each on one shared H100.", "turning groups about their bonds, with no energies: 4 s on 4 vCPUs (Intel Xeon).", "relaxations with a learned potential, and not DFT, 2 runs (186 to 196 atoms): 45 to 75 s each on one shared H100.", "checks of the proposed structures with the learned potential PET-MAD and D3(BJ), 2 runs (196 atoms): 86 to 858 s each on 8 vCPUs (AMD EPYC, Intel Xeon).", "r²SCAN+rVV10 relaxation in our DFT code, with the learned potential PET-MAD choosing the steps, 10 runs (159 to 196 atoms): 34 to 321 s each on 16 vCPUs (AMD EPYC).", "r²SCAN+rVV10 single point in our DFT code, with a search for lower electronic states, 13 runs (159 to 196 atoms): 48 to 143 s each on 16 vCPUs (AMD EPYC).", "r²SCAN+rVV10 relaxation of a molecule in our DFT code, with the learned potential PET-MAD choosing the steps (37 atoms): 147 s on 16 vCPUs (AMD EPYC).", "r²SCAN+rVV10 single point of a molecule in our DFT code, with a search for lower electronic states (37 atoms): 45 s on 16 vCPUs (AMD EPYC).", "r²SCAN+rVV10 search for saddles and their ends in our DFT code, with the learned potential PET-MAD choosing the steps (196 atoms): 2,532 s on 16 vCPUs (AMD EPYC).", "search for the lowest product with the learned potential PET-MAD and D3(BJ) (196 atoms): 1,055 s on 16 vCPUs (AMD EPYC).", "r²SCAN+rVV10 relaxation of a molecule in our DFT code, with the learned potential PET-MAD choosing the steps, 2 runs (10 atoms): 21 to 29 s each on 8 vCPUs (AMD EPYC).", "r²SCAN+rVV10 single point of a molecule in our DFT code, with a search for lower electronic states, 2 runs (10 atoms): 21 to 27 s each on 8 vCPUs (AMD EPYC).", "rev-vdW-DF2 single point of a molecule in our DFT code, with a search for lower electronic states (37 atoms): 27 s on 16 vCPUs (AMD EPYC).", "RPBE single point of a molecule in our DFT code, with a search for lower electronic states (37 atoms): 30 s on 16 vCPUs (Intel Xeon).", "HSE06-D3(BJ) single point of a molecule in our DFT code, with a search for lower electronic states (37 atoms): 12 s on one H200.", "ωB97M-V single point of a molecule in our DFT code, with a search for lower electronic states (37 atoms): 19 s on one H200.", "rev-vdW-DF2 single point of a molecule in our DFT code, with a search for lower electronic states (10 atoms): 17 s on 8 vCPUs (AMD EPYC).", "RPBE single point of a molecule in our DFT code, with a search for lower electronic states (10 atoms): 8 s on 8 vCPUs (AMD EPYC).", "HSE06-D3(BJ) single point of a molecule in our DFT code, with a search for lower electronic states (10 atoms): 21 s on 8 vCPUs (AMD EPYC).", "ωB97M-V single point of a molecule in our DFT code, with a search for lower electronic states (10 atoms): 118 s on 8 vCPUs (Intel Xeon).", "rev-vdW-DF2 single point in our DFT code, with a search for lower electronic states (159 atoms): 31 s on 16 vCPUs (AMD EPYC).", "RPBE single point in our DFT code, with a search for lower electronic states (159 atoms): 21 s on 16 vCPUs (AMD EPYC).", "HSE06-D3(BJ) single point in our DFT code, with a search for lower electronic states (159 atoms): 18 s on one H200.", "ωB97M-V single point in our DFT code, with a search for lower electronic states (159 atoms): 23 s on one H200.", "rev-vdW-DF2 single points on 4 structures in our DFT code, with a search for lower electronic states (196 atoms): 233 s on 16 vCPUs (AMD EPYC).", "RPBE single points on 4 structures in our DFT code, with a search for lower electronic states (196 atoms): 259 s on 16 vCPUs (Intel Xeon).", "HSE06-D3(BJ) single points on 4 structures in our DFT code, with a search for lower electronic states (196 atoms): 49 s on one H200.", "ωB97M-V single points on 4 structures in our DFT code, with a search for lower electronic states (196 atoms): 104 s on one H200.", "r²SCAN+rVV10 force constants by finite differences in our DFT code, 6 runs (37 to 196 atoms): 403 to 1,690 s each on 16 vCPUs (AMD EPYC, Intel Xeon).", "r²SCAN+rVV10 force constants by finite differences in our DFT code (10 atoms): 97 s on 8 vCPUs (AMD EPYC)."]}